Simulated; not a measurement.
{"formula": "NaCaCoF6", "space_group": "C2", "property": "magnetic ground state among collinear orders", "method": {"name": "r²SCAN+U (U = 2.3 eV on Co)", "program": "dft", "known_error": "On oxides and halides with a U in our tests, it told rightly whether a magnet has a net moment or is an antiferromagnet in 158 of 184, missed measured ordered moments by 0.3 μB on average, and gave an order to 10 of 11 that really have none. Its competing phases and elements may have used any of our builds. Put on one zero, their energies agreed within 0.13 meV per atom in nine of ten, but about one magnetic run in fifty ended in another state."}, "notes": ["The moments are spins alone, and a site's is that within a sphere whose radius is about 0.4 of its atom's shortest bond.", "A label such as Co1 counts that element's sites, in the structure's order.", "In our tests on five chlorides and bromides, the gap in r²SCAN with a U was up to 1.5 eV too narrow. We have tested no fluoride, whose gap may be several eV too narrow.", "With a U, an order of the d orbitals can distort a crystal far more than it really does."], "caution": "Some of these results are doubtful; see the notes after them.", "structure": {"cell": {"a": 15.774, "b": 9.018, "c": 5.148, "beta": 90.07}, "sites": [["Na", "2a", 0, 0, 0], ["Na", "4c", 0.144, 0.5673, 0.0026], ["Ca", "2b", 0, 0.3346, 0.5], ["Ca", "4c", 0.1853, 0.8968, 0.5001], ["Co", "2b", 0, 0.7101, 0.5], ["Co", "4c", 0.1671, 0.2106, 0.995], ["F", "4c", 0.0431, 0.5497, 0.2973], ["F", "4c", 0.0572, 0.8562, 0.2966], ["F", "4c", 0.0675, 0.1916, 0.2133], ["F", "4c", 0.1016, 0.7286, 0.7111], ["F", "4c", 0.1122, 0.354, 0.7796], ["F", "4c", 0.1209, 0.0606, 0.7752], ["F", "4c", 0.2083, 0.3672, 0.2119], ["F", "4c", 0.2255, 0.073, 0.2111], ["F", "4c", 0.233, 0.7206, 0.2244]], "relaxed_in": "r²SCAN+U (U = 2.3 eV on Co)", "starting_structure": "a guess, made by putting other elements into another crystal's structure, and relaxing or resizing it with learned potentials"}, "values": {"magnetic_order": "ferrimagnetic", "kind_of_order_is_decided_in_this_method": false, "net_moment_μB_per_formula_unit": 1.33, "magnetisation_T": 0.13, "site_moments_μB": {"Co1": -3.16, "Co2": 3.17, "F2": -0.11, "F4": -0.09, "F1": -0.11, "F8": 0.11, "F7": 0.1, "F3": 0.09, "F6": 0.11, "F9": 0.09, "F5": 0.11}, "list_of_orders": [{"order": "spins opposed in all of the Co1–Co1 pairs at 5.15 Å, none of the Co2–Co2 pairs at 5.21 Å and all of the Co1–Co2 pairs at 5.81 Å", "energy_meV_per_magnetic_atom": -0.2}, {"order": "the ground state's order (spins opposed in none of the Co1–Co1 pairs at 5.15 Å, none of the Co2–Co2 pairs at 5.21 Å and all of the Co1–Co2 pairs at 5.81 Å)", "energy_meV_per_magnetic_atom": -0.1}, {"order": "spins opposed in all of the Co1–Co1 pairs at 5.15 Å, all of the Co2–Co2 pairs at 5.21 Å and none of the Co1–Co2 pairs at 5.81 Å", "energy_meV_per_magnetic_atom": -0.1}, {"order": "parallel spins", "energy_meV_per_magnetic_atom": 0}]}, "ground_state": {"method": "r²SCAN+U", "program": "dft", "energy_above_hull_meV_per_atom": 20}, "notes_on_the_results": {"notes": ["By their coarse meshes of k-points, the list's energies can be several meV off.", "The lowest orders that were compared lie within 1 meV per magnetic atom of each other, so in this method the crystal would order only below about 10 K, if at all, unless other pairs of spins couple more strongly.", "The crystal's relaxation began in space group P321 with 27 atoms in the primitive cell, and didn't keep that symmetry.", "The magnetic order is undecided, since the lowest states are too close to rank with confidence. One of them has opposed spins and no net moment, and the values are for another. Spins are parallel out to 5.27 Å, and opposed in all of the Co1–Co2 pairs at 5.81 Å and in all at 5.84 Å.", "No state is clearly lower than this one, of those found from 12 collinear starts. The list's distances and energies, per Co, are from rougher runs with fewer k-points, on one structure close to the final one. With the two compared states relaxed and with the full k-points, this state lies 0.1 meV per Co below parallel spins. In the rougher runs, an opposed order at −0.2 meV per Co has a gap in r²SCAN+U that is 0.06 eV wider than parallel spins'. The list leaves out further states, from −0.1 up.", "The electrons with a U may settle in several states, and this is the lowest that a search found in this cell. The orbitals with a U have less symmetry than the starting structure, and the atoms were free to follow."]}}